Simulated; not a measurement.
{"formula": "BaSrTi2O6", "space_group": "I4mm", "property": "electric field gradients and quadrupole couplings", "method": {"name": "r²SCAN", "program": "dft", "known_error": "In our tests on 74 crystals, 83 quadrupole couplings of various elements lay typically 10% from the measured ones, and within 25% four times in five, though small ones can be far off."}, "notes": ["The gradients are for atoms at rest. Vzz is the tensor's principal value of largest size. A coupling is the size of eQVzz/h, for the isotope's tabulated quadrupole moment Q (Stone, IAEA, INDC(NDS)-0833, 2021). A site's number counts its element's sites in the structure's order.", "The remaining notes are on the crystal's structure and ground state.", "The gap in r²SCAN is typically 20 to 30% too narrow, by our tests."], "values": {"sites": {"Ba": {"Vzz_1e21_V_per_m2": -0.33, "asymmetry": 0.0, "isotope": "137Ba", "quadrupole_coupling_size_MHz": 1.89, "highest_NQR_line_MHz": 0.947}, "Sr": {"Vzz_1e21_V_per_m2": -0.089, "asymmetry": 0.0, "isotope": "87Sr", "quadrupole_coupling_size_MHz": 0.653, "highest_NQR_line_MHz": 0.109}, "Ti": {"Vzz_1e21_V_per_m2": 1.02, "asymmetry": 0.34, "Vzz_axis": "along c (towards a neighbouring O)", "isotope": "49Ti", "quadrupole_coupling_size_MHz": 6.07, "highest_NQR_line_MHz": 1.29}, "O1": {"Vzz_1e21_V_per_m2": 1.69, "asymmetry": 0.77, "isotope": "17O", "quadrupole_coupling_size_MHz": 1.05, "highest_NQR_line_MHz": 0.288}, "O2": {"Vzz_1e21_V_per_m2": 2.43, "asymmetry": 0.49, "isotope": "17O", "quadrupole_coupling_size_MHz": 1.5, "highest_NQR_line_MHz": 0.432}}}, "structure": {"cell": {"a": 5.574, "c": 8.021}, "sites": [["Ba", "2a", 0, 0, 0], ["Sr", "2a", 0, 0, 0.4944], ["Ti", "4b", 0, 0.5, 0.2428], ["O", "4b", 0, 0.5, 0.0125], ["O", "8c", 0.2489, 0.2489, 0.2593]], "relaxed_in": "r²SCAN", "starting_structure": "an ordered model of a disordered alloy, made by putting other elements into a structure from the Materials Project or the Crystallography Open Database and relaxing it with the learned potential PET-OMat"}, "ground_state": {"method": "r²SCAN", "program": "dft", "energy_above_hull_meV_per_atom": 10, "magnetic_order": "none"}, "run_times": {"this_property": ["r²SCAN single point with electric field gradients (10 atoms, 7×7×7 k-mesh): 10 s on 4 vCPUs (AMD EPYC)."]}}